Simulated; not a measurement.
{"formula": "MgGa2F6", "space_group": "C2/c", "property": "band gap", "method": {"name": "HSE06, without phonons or spin–orbit coupling, but for the values that name the coupling", "program": "dft"}, "notes": ["Coordinates of k are in the reciprocal axes of the conventional cell."], "structure": {"cell": {"a": 14.143, "b": 8.309, "c": 4.735, "beta": 107.28}, "sites": [["Mg", "4e", 0, 0.121, 0.25], ["Ga", "8f", 0.1977, 0.151, 0.8464], ["F", "8f", 0.0816, 0.0764, 0.9839], ["F", "8f", 0.095, 0.2447, 0.5397], ["F", "8f", 0.2571, 0.4413, 0.4581]], "relaxed_in": "r²SCAN", "starting_structure": "a calculated one from the Alexandria database"}, "values": {"band_gap_eV": 5.46, "gap_type": "indirect, but nearly direct", "valence_top_at": "Γ", "conduction_bottom_at": "zone-boundary point k = (1, 0, 0)", "least_direct_gap_eV": 5.48, "least_direct_gap_at": "zone-boundary point k = (1, 0, 0)", "band_gap_with_spin_orbit_eV": 5.46}, "ground_state": {"method": "r²SCAN", "program": "dft", "energy_above_hull_meV_per_atom": 94, "band_gap_eV": 4.65, "magnetic_order": "none"}, "notes_on_the_results": {"notes": ["Spin–orbit coupling doesn't change the gap in r²SCAN on this structure, and so is taken not to change HSE06's."], "on_the_method": {"known_error": "In our tests on ten ionic halides to which it gave 4 to 6 eV, HSE06 was 1.1 to 2.6 eV narrower than the measured band gap."}}, "run_times": {"this_property": ["HSE06 single point with band energies (18 atoms, 30 k-points, bands at 3 k-points): 24 s on 16 vCPUs (AMD EPYC).", "r²SCAN+SOC single point with band energies (18 atoms, 36 k-points, with a search for the band edges over many further k-points): 15 s on 16 vCPUs (AMD EPYC).", "Together these used 10 vCPU-minutes.", "Of these, the runs added for a study of the band edges with spin–orbit coupling (methods run: r²SCAN+SOC) used 4.0 vCPU-minutes.", "A calculation may also rest on runs that weren't added for it."]}}